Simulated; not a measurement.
{"formula": "Na2TlMnO4", "space_group": "P2/m", "property": "effective masses", "method": {"name": "r²SCAN+U without spin–orbit coupling or phonons, as the bare bands' conductivity masses, averaged over each edge's carriers at 300 K", "program": "The DFT code and BoltzTraP2 26.3.1", "known_error": "We have no test on magnets, whose masses depend strongly on the functional and the U."}, "notes": ["A carrier's mass is the harmonic mean over directions.", "The distance to the next band is the least at one k-point, among the states within 0.1 eV of the edge.", "The moments are held in their order, which a real crystal may have lost at 300 K. Another order, even of nearly the same energy, can halve or double a heavy mass.", "Values are capped at 50 mₑ. A heavier mass is only rough, and the interpolation's noise can make it far too light.", "These masses can depend strongly on the U, and with the same U two codes differed by a quarter in one of our tests. Real carriers in such a crystal may hop as small polarons, which are left out.", "The remaining notes are on the crystal's structure and ground state.", "In our tests on oxides, the gap in r²SCAN with a U missed measured ones by 0.5 eV on average, and was about as often too wide as too narrow.", "r²SCAN+U can choose the wrong magnetic order, or give one to a crystal that really has none."], "caution": "Some of these results are doubtful; see the notes after them.", "structure": {"cell": {"a": 5.487, "b": 3.286, "c": 5.639, "beta": 107.3}, "sites": [["Na", "1a", 0, 0, 0], ["Na", "1e", 0.5, 0.5, 0], ["Tl", "1f", 0, 0.5, 0.5], ["Mn", "1g", 0.5, 0, 0.5], ["O", "2m", 0.2822, 0, 0.7114], ["O", "2n", 0.2721, 0.5, 0.2859]], "relaxed_in": "r²SCAN+U (U = 1.7 eV on Mn)", "starting_structure": "a calculated one from the Alexandria database"}, "values": {"electron_mass_mₑ": 1.7, "electron_masses_by_direction_mₑ": {"along b": 1.1, "at 4° from c": 1.4, "at 4° from the normal to the bc plane": 5.7}, "electron_density_of_states_mass_mₑ": 1.7, "effective_density_of_conduction_states_at_300_K_per_cm3": 5.4e+19, "distance_to_the_next_conduction_band_of_its_spin_eV": 0.81, "hole_mass_mₑ": 2.2, "hole_masses_by_direction_mₑ": {"along b": 0.74, "at 2° from c": "over 50", "at 2° from the normal to the bc plane": "over 50"}, "hole_density_of_states_mass_mₑ": 8.7, "effective_density_of_valence_states_at_300_K_per_cm3": 6.4e+20, "distance_to_the_next_valence_band_of_its_spin_eV": 0.93}, "ground_state": {"method": "r²SCAN+U", "program": "dft", "energy_above_hull_meV_per_atom": 79, "magnetic_order": "antiferromagnetic"}, "notes_on_the_results": {"notes": ["Holes: 0.74 mₑ along b, 3400 at 2° from c and 42000 at 2° from the normal to the bc plane, with a harmonic mean of 2.23. Their density-of-states mass, with all bands and valleys, is 8.71 mₑ. At the edge's own wavevector, the next band of its spin lies 1.03 eV lower. Among the states within 0.1 eV of the edge, that vertical distance falls to about 0.93 eV.", "The gap of these bands, 0.74 eV, is well under HSE06's, 1.98, but HSE06 can overstate the gaps of such compounds, so either may be the nearer.", "The magnetic cell is twice as large as the crystal's primitive cell. That folds the bands, so the next band can be the same one, brought from another wavevector."]}, "run_times": {"this_property": ["r²SCAN+U single point with band energies, 5 runs (16 atoms, 210 k-points, spin-polarised): from 17 s (bands at 86 k-points) to 38 s (bands at 253 k-points) on 16 vCPUs (Intel Xeon), summing to 2.2 min.", "BoltzTraP2, band interpolation and Boltzmann transport (16 atoms, 6 bands, 490 irreducible k-points): 6 s on 4 vCPUs (Intel Xeon).", "Together these used 36 vCPU-minutes."]}}